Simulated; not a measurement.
{"formula": "SrCd2Sb2", "space_group": "P-3m1", "property": "relaxed structure and ground state", "method": {"name": "HSEsol", "program": "dft", "in_general": "The crystal is relaxed with density functional theory in a plane-wave PAW code, using HSEsol, a hybrid of PBEsol with a quarter of exact exchange at short range, with spin. DFT starts from a learned potential's guess (PET-MAD or PET-OMat) where that lies near the starting structure, and from the starting structure too where the guess goes far. A few collinear magnetic orders are tried wherever a moment survives, and the relaxation keeps the starting symmetry unless such an order lowers it. All this is at 0 K, for perfectly ordered crystals, without zero-point energy, spin–orbit coupling, a Hubbard U or long-range dispersion forces. Here r²SCAN relaxes each crystal first and searches its magnetic orders. HSEsol then relaxes it again on a coarser k-mesh, and its energy is corrected to the usual mesh by the change that r²SCAN shows between the two. In HSE06, where we tested it, that leaves an error of about 2 meV per atom in an insulator, and up to 20 in a metal. Where both functionals give a crystal no moments and a gap of over 0.15 eV, and r²SCAN shows that the coarser mesh displaces its structure, that is corrected in the same way.", "caveats": ["HSEsol keeps HSE06's screening length, which HSE06's authors chose partly by its agreement with 13 solids' measured band gaps, and this crystal may have been among them."]}, "values": {"volume_Å3_per_atom": 29.63, "density_g_per_cm3": 6.23, "formation_energy_eV_per_atom": -0.619, "band_gap_eV": 0.6, "least_direct_gap_eV": 0.64, "magnetic_order": "none"}, "structure": {"cell": {"a": 4.695, "c": 7.761}, "sites": [["Sr", "1a", 0, 0, 0], ["Cd", "2d", "1/3", "2/3", 0.3687], ["Sb", "2d", "1/3", "2/3", 0.7493]], "relaxed_in": "HSEsol", "starting_structure": "a measured one from the Crystallography Open Database", "before_relaxation": {"space_group": "P-3m1", "cell": {"a": 4.709, "c": 7.822}, "sites": [["Sr", "1a", 0, 0, 0], ["Cd", "2d", "1/3", "2/3", 0.3692], ["Sb", "2d", "1/3", "2/3", 0.7492]]}}, "measured": ["Measured at an unlisted temperature: a = 4.709 Å and c = 7.822 Å (Zeitschrift für Naturforschung B 33, 382, 1978; COD 7221362). The relaxed volume is 1.4% smaller. In the measured cell, the relaxed fractional coordinates put every atom within 0.01 Å of its measured place."], "notes_on_the_results": {"notes": ["Relaxed SrCd₂Sb₂: space group P-3m1, 5 atoms in the primitive cell, 29.63 Å³ per atom, 6.23 g/cm³", "Neighbours: Sr has 6 Sb at 3.34 Å [octahedron]. Cd has 4 Sb (3 at 2.86 and 1 at 2.95 Å) and 3 Cd at 3.39 Å. Sb has 4 Cd (3 at 2.86 and 1 at 2.95 Å) and 3 Sr at 3.34 Å. The shortest Sr–Cd distance is 3.94 Å.", "Formation energy: −0.619 eV per atom, from fcc Sr (space group Fm-3m, ferromagnetic in the lowest state that our search found in HSEsol, unlike the real metal), hcp Cd (space group P6_3/mmc) and rhombohedral Sb (space group R-3m).", "Magnetism: no moments.", "r²SCAN had relaxed the crystal to 30.79 Å³ per atom.", "Band gap (HSEsol): 0.60 eV, indirect, from Γ to a point near k = (0, 0, 0.17). At their nearest, the two edges' k-points lie 0.14 Å⁻¹ apart. The least direct gap is 0.64 eV, at Γ. On this structure r²SCAN's gap is 0.41 eV, and its least direct gap is 0.46 eV. Here k is in the reciprocal axes of the conventional cell."]}, "run_times": {"this_calculation": ["r²SCAN single point, 6 runs (5 atoms): from 6 s (75 k-points) to 13 s (288 k-points) on 4 vCPUs (Intel Xeon), summing to 54 s.", "r²SCAN relaxation (5 atoms, 144 k-points, 4 steps): 10 s on 4 vCPUs (Intel Xeon).", "HSEsol relaxation (5 atoms, 75 k-points, 5 steps): 3.4 min on 16 vCPUs (Intel Xeon).", "r²SCAN single point with band energies, 5 runs (5 atoms, 196 k-points): from 7 s (bands at 6 k-points) to 15 s (bands at 117 k-points) on 4 vCPUs (Intel Xeon), summing to 46 s.", "HSEsol single point with band energies (5 atoms, 144 k-points, bands at 2 k-points): 41 s on 16 vCPUs (AMD EPYC).", "Together these used 73 vCPU-minutes."]}}